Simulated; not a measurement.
{"formula": "YScO3", "space_group": "P6_3cm", "property": "point defect", "of": {"defect": "Co on Sc's site"}, "method": {"name": "r²SCAN supercell at one k-point, searched from several starting structures in PBEsol, relaxed in VASP, given its energies by single points in our DFT code, corrected for its size, and set against HSE06's band edges", "program": "VASP 6.6.1 for the supercells' structures, with our DFT code for their energies, our DFT code for the band edges and the permittivity, and pydefect 0.10.1 for the correction", "known_error": "Twenty-nine levels of Ti to Cu, nearly all in tetrahedral semiconductors, were 0.2 eV from measured ones on average, but both in gaps of over 3.5 eV were 0.8 too high; formation energies were 0.5 eV off for Schottky and Frenkel pairs, nearly all in halides, and a like calculation of neutral oxygen vacancies was 0.8 eV off. All those tests but the oxygen vacancies' had VASP's energies for the supercells, and not our DFT code's. The cells weren't relaxed again in our DFT code, which would usually change the energies only slightly. A capture's relaxation and emission peak are more sensitive to that."}, "notes": ["Charges from +2 to −2 were calculated, in a supercell of 90 atoms whose images lie 10.7 Å apart. There, at one mean-value k-point, away from Γ, VASP relaxed 29 defect structures with PBEsol, and then, with r²SCAN, the best at each charge that the defect held. A relaxation stops, often at its first step in the second functional, once it is predicted to gain under 4 meV more in the first or 8 meV in the second, and that gain is counted. One that runs out of steps may have up to 50 meV left. The size correction (after Kumagai and Oba) uses a static permittivity of 13.2 to 19.0 by axis.", "The remaining notes are on the crystal's structure and ground state.", "The gap in r²SCAN is typically 20 to 30% too narrow, by our tests."], "caution": "The crystal's structure or ground state is in some doubt; see the notes after the results.", "values": {"host_band_gap_eV": 4.88, "stable_charges": [2, 1, 0, -1, -2], "transition_levels": [{"charges": "+2/+1", "above_valence_band_eV": 0.74, "below_conduction_band_eV": 4.14}, {"charges": "+1/0", "above_valence_band_eV": 1.34, "below_conduction_band_eV": 3.54}, {"charges": "0/-1", "above_valence_band_eV": 2.28, "below_conduction_band_eV": 2.59}, {"charges": "-1/-2", "above_valence_band_eV": 4.62, "below_conduction_band_eV": 0.26}], "formation_energy_with_fermi_level_at_valence_band_top_eV": {"+2": -1.39, "+1": -0.66, "0": 0.68, "-1": 2.96, "-2": 7.58}, "formation_energy_with_fermi_level_in_mid_gap_eV": 0.53, "growth_for_these_energies": {"favours_the_defect": "most", "chemical_potentials_from_elements_at_0_K_eV": {"Co": -1.72, "Sc": -7.99}, "in_equilibrium_with": ["the phases into which the crystal would decompose, in its place", "O₂ gas at 1000 K and 1 bar", "solid Sc₂O₃ from the Materials Project", "solid Co₃O₄ from the Materials Project"]}, "unpaired_electrons": {"+2": 4, "+1": 3, "0": null, "-1": 3, "-2": 2}, "capture_of_a_carrier": {"charge_before": 0, "captures": "electron", "zero_phonon_line_eV": 2.59, "relaxation_energy_eV": 0.93, "mean_phonon_energy_meV": 66, "huang_rhys_factor": 14.2, "classical_barrier_to_nonradiative_capture_eV": 0.74, "emission_peak_if_radiative_eV": 1.66, "emission_width_at_300_K_eV": 0.63}}, "structure": {"cell": {"a": 6.168, "c": 12.178}, "sites": [["Y", "2a", 0, 0, 0], ["Y", "4b", "1/3", "2/3", 0.0382], ["Sc", "6c", 0.3337, 0, 0.2726], ["O", "2a", 0, 0, 0.2979], ["O", "4b", "1/3", "2/3", 0.2532], ["O", "6c", 0.3081, 0, 0.105], ["O", "6c", 0.3588, 0, 0.4392]], "relaxed_in": "r²SCAN", "starting_structure": "a calculated one from the Materials Project"}, "ground_state": {"method": "r²SCAN", "program": "our DFT code", "energy_above_hull_meV_per_atom": 24, "magnetic_order": "none"}, "notes_on_the_results": {"notes": ["Aligned by the mean electrostatic potential, HSE06's valence-band top lies 0.72 eV below r²SCAN's, and its conduction-band bottom 0.50 eV above r²SCAN's, whose gap is 3.66 eV with the supercell's settings. Unless it is said below, a deep level stays put while those edges move, so its depth changes by that edge's shift.", "The formation energies and levels are from single points in our DFT code with r²SCAN, at the same k-point, on the structures that VASP relaxed: the perfect cell's and the defect's at charges of +2, +1, 0, −1 and −2. The elements' energies are our DFT code's too, as the chemical potentials are. The structures, the spins, the orbitals that decide which states count and the relaxation that follows a capture are VASP's. So are r²SCAN's own gap and band edges above, and the energy by which the perfect crystal traps a carrier, which therefore compares only roughly with the energies here.", "At a charge of 0, with four unpaired electrons and 78% of the atoms' spin on one Co, it has 5 O at 1.83 to 2.14 Å, where Sc had 5 O at 2.03 to 2.08 Å. At a charge of −1, with three unpaired electrons and 91% of the atoms' spin on one Co, it has 5 O at 1.92 to 2.16 Å, where Sc had 5 O at 2.03 to 2.08 Å. At a charge of +1, with three unpaired electrons and 78% of the atoms' spin on one Co, it has 5 O at 1.80 to 1.96 Å, where Sc had 5 O at 2.03 to 2.08 Å. At a charge of +2, with four unpaired electrons and 64% of the atoms' spin on one Co, it has 5 O at 1.76 to 1.94 Å, where Sc had 5 O at 2.03 to 2.08 Å. At a charge of −2, with two unpaired electrons and 90% of the atoms' spin on one Co, it has 4 O at 2.03 to 2.09 Å, where Sc had 5 O at 2.03 to 2.08 Å (of which 1 O is now 2.87 Å away), and lies 0.5 Å off the site.", "These energies put the crystal 24 meV per atom above its competing phases of other formulas, which is within the functional's error, so it is taken as level with them, which narrows the chemical potentials' range or fixes them.", "At a charge of 0 the defect can capture an electron from the conduction-band bottom, which frees 2.59 eV. The atoms then move, by 1.6 amu^½ Å in mass-weighted distance, and give 0.93 eV to phonons, so the emission peaks at 1.66 eV. Of that relaxation, 0.34 eV is the correction for the cell's size, mostly for the ions' polarisation beyond it. The motion and its forces are only those within the cell. By the forces that set off that motion, the phonons' mean energy is 66 meV, and so the Huang–Rhys factor is 14. That makes the band 0.58 eV wide at half its height in the cold, and 0.63 eV at 300 K. The two states' parabolas cross 0.74 eV up, which is the classical barrier to capture without light. Any error in HSE06's gap passes into these energies. Stiff modes rule the phonons' mean energy, so the Huang–Rhys factor is a lower bound. This isn't the light of a transition within Co's own d or f shells, which wasn't calculated. The electron is taken from its band's edge, though by this method it first traps itself in this crystal, by perhaps 0.29 eV, which would lower the zero-phonon line by as much. In our tests in GaN, this method's emission peaks were 0.15 to 0.9 eV too low.", "Where Co has a partly filled d or f shell, its levels are less sure, since r²SCAN misplaces such a shell. The spin isn't settled, since with two unpaired electrons the charge of 0 lies only about 0.01 eV higher than with four. That near the conduction-band bottom, and at so high a charge, (−1/−2) may not lie in the gap at all, given the error of the correction for the cell's size.", "O₂ is taken as no richer than at 1000 K and 1 bar, and all else is at 0 K. With the Fermi level less than 0.70 eV above the valence-band top, or less than 1.91 eV below the conduction-band bottom, its energy is below zero, so it would form until it had pushed the Fermi level back.", "The level (−1/−2) lies inside r²SCAN's own conduction band, and would leave the gap if it moved with that edge to HSE06's. By this method, the last electron at a charge of −2 is bound hardly more deeply, if at all, than one that traps itself in the perfect crystal, which gains perhaps 0.29 eV with its self-interaction avoided. So it may belong or pass to the host, and that charge may not be stable. An electron that might trap itself beside it wasn't sought. Only the nearest neighbours are listed, so longer bonds may be left out. HSE06 often makes so wide a gap too narrow, by a few tenths of an eV or, in the widest, by over 2 eV, so levels may lie further from one edge or both than is given, and one just inside the true gap may be missed. The edges' error also passes into the formation energies of charged states, and of those with a shallow or localised carrier.", "The remaining notes are on the crystal's structure and ground state.", "Another structure of this formula, one from the Materials Project in space group Pnma, lies 9 meV per atom below the crystal."]}, "run_times": {"this_property": ["Our DFT code, r²SCAN single point (30 atoms, 32 k-points): 16 s on 4 vCPUs (AMD EPYC).", "Our DFT code, HSE06 single point with band energies (30 atoms, 18 k-points, bands at 1 k-point): 80 s on 16 vCPUs (AMD EPYC).", "Our DFT code, r²SCAN single point with band energies (30 atoms, 75 k-points, bands at 4 k-points): 20 s on 4 vCPUs (AMD EPYC).", "Our DFT code, r²SCAN DFPT Γ-point phonons, permittivity and Born charges with their ground state (30 atoms, 32 k-points, further k-points of its own for the field's response): 98 s on 16 vCPUs (AMD EPYC).", "pydefect, finite-size charge corrections, 30 runs: 2 to 3 s each on 4 vCPUs (AMD EPYC), summing to 72 s.", "Our DFT code, r²SCAN single point, 6 runs (90 atoms, 1 k-point): from 94 s to 11 min (spin-polarised, charged cell) on 4 vCPUs (Intel Xeon), summing to 30 min.", "Its runs, timed or not, include those on the perfect crystal, and any on an element, but not those behind its hull of competing phases."]}}